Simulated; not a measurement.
{"formula": "La3ScGa2", "space_group": "Ibam", "property": "a calculation that gave no result", "of": {"calculation": "magnetocrystalline anisotropy", "settings": {"functional": "r2SCAN", "self-consistent": false}}, "method": {"name": "magnetocrystalline anisotropy, for the crystal as relaxed in r²SCAN", "program": "dft"}, "caution": "The crystal's structure or ground state is in some doubt; see the notes after the results.", "structure": {"cell": {"a": 6.616, "b": 16.095, "c": 6.526}, "sites": [["La", "4a", 0, 0, 0.25], ["La", "8j", 0.2407, 0.3185, 0], ["Sc", "4b", 0.5, 0, 0.25], ["Ga", "8j", 0.2259, 0.6232, 0]], "relaxed_in": "r²SCAN", "starting_structure": "a calculated one from the Alexandria database"}, "ground_state": {"method": "r²SCAN", "program": "dft", "energy_above_hull_meV_per_atom": 54, "magnetic_order": "ferromagnetic"}, "notes_on_the_results": {"notes": ["The anisotropy is not settled, since the spins' response to spin–orbit coupling could not be solved.", "The remaining notes are on the crystal's structure and ground state.", "DFT often gives a metal weak moments that the real one lacks, so this one's may not be real."]}, "run_times": {"this_calculation": ["r²SCAN single point with force-theorem magnetic anisotropy, stopped by an error (12 atoms, 128 k-points, spin-polarised): 47 s on 16 vCPUs (AMD EPYC)."]}}